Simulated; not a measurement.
{"formula": "Y4FeAl", "space_group": "C2/m", "property": "magnetic moments under pressure", "method": {"name": "r²SCAN, from cells of slightly less and more volume with the shape and atoms relaxed, at 0 K", "program": "dft", "known_error": "In our tests of r²SCAN on three strongly magnetic metals, the net moment's fall with pressure was within 12% of the measured one in two of them, but three times too small in YFe₂, and in 29 crystals whose d ln m/d ln V was 1 or more, another meta-GGA found no magnetic order in half, and typically differed by a factor of two in the rest."}, "notes": ["The remaining notes are on the crystal's structure and ground state.", "r²SCAN puts the magnetic metals Cr, Fe and Co too low in energy beside many of their compounds, so one that has been made can seem unstable, most of all where that element is among its competing phases.", "r²SCAN can give a metal moments that are too large, or that the real one lacks, and can choose the wrong order."], "caution": "The crystal's structure or ground state is in some doubt; see the notes after the results.", "values": {"log_moment_slope_with_log_volume": 1.27, "hydrostatic_bulk_modulus_GPa": 47.4}, "structure": {"cell": {"a": 16.527, "b": 5.607, "c": 7.661, "beta": 117.25}, "sites": [["Y", "4i", 0.0198, 0, 0.7257], ["Y", "4i", 0.1672, 0, 0.2163], ["Y", "4i", 0.3485, 0, 0.0833], ["Y", "4i", 0.384, 0, 0.5899], ["Fe", "4g", 0, 0.3055, 0], ["Al", "4i", 0.1915, 0, 0.6531]], "relaxed_in": "r²SCAN", "starting_structure": "a calculated one from the Alexandria database"}, "ground_state": {"method": "r²SCAN", "program": "dft", "energy_above_hull_meV_per_atom": 87, "magnetic_order": "antiferromagnetic"}, "notes_on_the_results": {"notes": ["With 2% less and more volume (steps of 0.02 in ln V), and the shape and atoms relaxed, in the same magnetic order, the pressure changes by +0.99 and −0.90 GPa, which is a bulk modulus of 47.4 GPa. Each 1% of volume changes a by 0.24%, b by 0.42% and c by 0.37%, and the angles too.", "The integral of the spin density's size, which is 0.74 μB per atom, changes by −2.47% when squeezed and by +2.61% when stretched, so d ln m/d ln V is 1.27.", "The remaining notes are on the crystal's structure and ground state.", "The crystal's relaxation began in space group C2/c with 12 atoms in the primitive cell, and didn't keep that symmetry.", "The pattern of the opposed spins is in doubt, since the order that was lowest in rougher runs seems to lack a change of structure by which the ground state gained."]}, "run_times": {"this_property": ["r²SCAN relaxation in a fixed cell, 11 runs (24 atoms, 140 k-points, spin-polarised): from 1.7 min (3 steps) to 9.6 min (5 steps) on 16 vCPUs, summing to 52 min."]}}